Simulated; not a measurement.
{"formula": "Mg3ZnO4", "space_group": "P-43m", "property": "point defect", "of": {"defect": "O vacancy"}, "method": {"name": "r²SCAN supercell at one k-point, searched from several starting structures in PBEsol, corrected for its size, and set against HSE06's band edges", "program": "VASP 6.6.1, with our DFT code for the band edges and the permittivity, and pydefect 0.10.1 for the correction", "known_error": "Seven anion vacancies' levels were 0.6 eV from measured ones on average; formation energies were 0.5 eV off for Schottky and Frenkel pairs, nearly all in halides, and a like calculation of neutral oxygen vacancies was 0.8 eV off."}, "notes": ["Charges from +2 to 0 were calculated, in a supercell of 72 atoms whose images lie 10.2 Å apart. There, at one mean-value k-point, away from Γ, VASP relaxed six defect structures with PBEsol, and then, with r²SCAN, the best at each charge that the defect held. A relaxation stops, often at its first step in the second functional, once it is predicted to gain under 4 meV more in the first or 8 meV in the second, and that gain is counted. One that runs out of steps may have up to 50 meV left. The size correction (after Kumagai and Oba) uses a static permittivity of 6.3.", "The remaining notes are on the crystal's structure and ground state.", "The gap in r²SCAN is typically 20 to 30% too narrow, by our tests."], "caution": "Some of these results are doubtful; see the notes after them.", "values": {"host_band_gap_eV": 4.45, "stable_charges": [2, 1, 0], "further_charges_may_be_stable": true, "transition_levels": [{"charges": "+2/+1", "above_valence_band_eV": 2.06, "below_conduction_band_eV": 2.39}, {"charges": "+1/0", "above_valence_band_eV": 2.71, "below_conduction_band_eV": 1.74}], "formation_energy_with_fermi_level_at_valence_band_top_eV": {"+2": -2.22, "+1": -0.16, "0": 2.55}, "formation_energy_with_fermi_level_in_mid_gap_eV": 2.06, "growth_for_these_energies": {"favours_the_defect": "most", "chemical_potentials_from_elements_at_0_K_eV": {"O": -3.27}, "in_equilibrium_with": ["the phases into which the crystal would decompose, in its place", "elemental Zn", "solid ZnO from the Materials Project"]}, "opposite_growth": {"chemical_potentials_from_elements_at_0_K_eV": {"O": -1.1}, "in_equilibrium_with": ["the phases into which the crystal would decompose, in its place", "O₂ gas at 1000 K and 1 bar"], "adds_to_formation_energy_eV": 2.17}, "unpaired_electrons": {"+2": 0, "+1": 1, "0": 0}, "capture_of_a_carrier": {"charge_before": 2, "captures": "electron", "zero_phonon_line_eV": 2.39, "relaxation_energy_eV": 1.07, "mean_phonon_energy_meV": 41, "huang_rhys_factor": 26.4, "classical_barrier_to_nonradiative_capture_eV": 0.41, "emission_peak_if_radiative_eV": 1.32, "emission_width_at_300_K_eV": 0.61}}, "structure": {"cell": {"a": 4.557}, "sites": [["Mg", "3c", 0, 0.5, 0.5], ["Zn", "1a", 0, 0, 0], ["O", "4e", 0.2518, 0.2518, 0.2518]], "relaxed_in": "r²SCAN", "starting_structure": "a calculated one from the Alexandria database"}, "ground_state": {"method": "r²SCAN", "program": "our DFT code", "energy_above_hull_meV_per_atom": 107, "magnetic_order": "none"}, "notes_on_the_results": {"notes": ["Aligned by the mean electrostatic potential, HSE06's valence-band top lies 0.87 eV below r²SCAN's, and its conduction-band bottom 0.23 eV above r²SCAN's, whose gap is 3.36 eV with the supercell's settings. Unless it is said below, a deep level stays put while those edges move, so its depth changes by that edge's shift.", "At a charge of +2, its 3 nearest Mg (at first 1.97 Å away) move about 0.4 Å outwards, and its nearest Zn (at first 1.99 Å away) moves about 0.45 Å outwards. At a charge of +1, with one unpaired electron and 39% of the atoms' spin on one Zn and three O, its 3 nearest Mg (at first 1.97 Å away) move about 0.15 Å outwards, and its nearest Zn (at first 1.99 Å away) moves about 0.15 Å outwards. At a charge of 0, its 3 nearest Mg (at first 1.97 Å away) move by under 0.05 Å on average, and its nearest Zn (at first 1.99 Å away) moves about 0.25 Å inwards.", "These energies put the crystal 107 meV per atom above its competing phases of other formulas, so it is taken as level with them, which narrows the chemical potentials' range or fixes them.", "At a charge of +2 the defect can capture an electron from the conduction-band bottom, which frees 2.39 eV. The atoms then move, by 3.5 amu^½ Å in mass-weighted distance, and give 1.07 eV to phonons, so the emission peaks at 1.32 eV. Of that relaxation, 0.31 eV is the correction for the cell's size, mostly for the ions' polarisation beyond it. The motion and its forces are only those within the cell. By the forces that set off that motion, the phonons' mean energy is 41 meV, and so the Huang–Rhys factor is 26. That makes the band 0.49 eV wide at half its height in the cold, and 0.61 eV at 300 K. The two states' parabolas cross 0.41 eV up, which is the classical barrier to capture without light. Any error in HSE06's gap passes into these energies. Stiff modes rule the phonons' mean energy, so the Huang–Rhys factor is a lower bound. In our tests in GaN, this method's emission peaks were 0.15 to 0.9 eV too low.", "No run was made at a negative charge, since the search stops where PBEsol shows no level of the defect's own for more electrons, so such a state isn't ruled out.", "O₂ is taken as no richer than at 1000 K and 1 bar, and all else is at 0 K. With the Fermi level less than 1.11 eV above the valence-band top its energy is below zero, so it would form until it had pushed the Fermi level back. No growth is in equilibrium with so unstable a crystal. Its own atoms' chemical potentials are on average 0.11 eV higher than those that are used, and one element's may be many times that, which would shift the formation energies, but not the levels.", "HSE06 often makes so wide a gap too narrow, by a few tenths of an eV or, in the widest, by over 2 eV, so levels may lie further from one edge or both than is given, and one just inside the true gap may be missed. The edges' error also passes into the formation energies of charged states, and of those with a shallow or localised carrier.", "The remaining notes are on the crystal's structure and ground state.", "Another structure of this formula, one from the Materials Project in space group Pm-3m, lies 85 meV per atom below the crystal."]}, "run_times": {"this_property": ["Our DFT code, r²SCAN single point (8 atoms, 5×5×5 k-mesh): 5 s on 4 vCPUs (AMD EPYC).", "Our DFT code, HSE06 single point with band energies (8 atoms, 54 k-points, bands at 1 k-point): 9 s on 16 vCPUs (AMD EPYC).", "Our DFT code, r²SCAN single point with band energies (8 atoms, 256 k-points, bands at 4 k-points): 7 s on 4 vCPUs (AMD EPYC).", "Our DFT code, r²SCAN DFPT Γ-point phonons, permittivity and Born charges with their ground state (8 atoms, 5×5×5 k-mesh, further k-points of its own for the field's response): 24 s on 4 vCPUs (AMD EPYC).", "pydefect, finite-size charge corrections, 8 runs: 2 to 3 s each on 4 vCPUs (AMD EPYC), summing to 19 s.", "Its runs, timed or not, include those on the perfect crystal, and any on an element, but not those behind its hull of competing phases."]}}